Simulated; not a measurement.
{"formula": "Li7H5O", "space_group": "Cmcm", "property": "band gap", "method": {"name": "HSE06, without phonons or spin–orbit coupling, but for the values that name the coupling", "program": "dft", "known_error": "In our tests on crystals other than halides to which it gave 4 to 6 eV, HSE06 missed 14 measured band gaps by 0.4 eV on average, nearly always too narrow, and 28 edges of absorption by as much, either way."}, "notes": ["Coordinates of k are in the reciprocal axes of the conventional cell."], "values": {"band_gap_eV": 4.67, "gap_type": "indirect", "valence_top_at": "zone-boundary point k = (0.5, 0.5, 0)", "conduction_bottom_at": "zone-boundary point k = (0, 1, 0)", "least_direct_gap_eV": 4.77, "least_direct_gap_at": "zone-boundary point k = (0.5, 0.5, 0)", "band_gap_with_spin_orbit_eV": 4.67}, "structure": {"cell": {"a": 2.82, "b": 9.384, "c": 16.067}, "sites": [["Li", "4c", 0, 0.4302, 0.25], ["Li", "8f", 0, 0.0895, 0.6154], ["Li", "8f", 0, 0.2025, 0.1822], ["Li", "8f", 0, 0.3654, 0.5365], ["O", "4c", 0, 0.8002, 0.25], ["H", "4a", 0, 0, 0], ["H", "8f", 0, 0.2743, 0.074], ["H", "8f", 0, 0.4581, 0.6499]], "relaxed_in": "r²SCAN", "starting_structure": "a calculated one from the Alexandria database"}, "ground_state": {"method": "r²SCAN", "program": "dft", "energy_above_hull_meV_per_atom": 46, "band_gap_eV": 4.2, "magnetic_order": "none"}, "notes_on_the_results": {"notes": ["Spin–orbit coupling doesn't change the gap in r²SCAN on this structure, and so is taken not to change HSE06's."]}, "run_times": {"this_property": ["HSE06 single point with band energies (26 atoms, 40 k-points, bands at 7 k-points): 10 s on 16 vCPUs (Intel Xeon).", "r²SCAN+SOC single point with band energies (26 atoms, 48 k-points, with a search for the band edges over many further k-points): 8 s on 16 vCPUs (Intel Xeon).", "Together these used 4.8 vCPU-minutes.", "Of these, the runs added for a study of the band edges with spin–orbit coupling (methods run: r²SCAN+SOC) used 2.1 vCPU-minutes.", "A calculation may also rest on runs that weren't added for it."]}}